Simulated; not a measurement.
{"formula": "CaMg2Sn3", "space_group": "Cmmm", "property": "Mössbauer parameters", "of": {"nucleus": "119Sn"}, "method": {"name": "r²SCAN", "program": "dft", "known_error": "In our tests its isomer shifts missed 27 measured ones by 0.12 mm/s on average, and its splittings were typically a quarter off, and too large for tin(II)."}, "notes": ["The parameters are for atoms at rest. Velocities are for the γ ray of 23.87 keV. The splitting has the sign of eQVzz, for the excited level's tabulated quadrupole moment Q of −132 mb (Stone, IAEA, INDC(NDS)-0833, 2021). A site's number counts its element's sites in the structure's order.", "The isomer shift is against CaSnO₃ or SnO₂, from the density at the nucleus by a straight line that is fitted to the measured shifts of 27 sites. How well it ranks similar crystals hasn't been tested.", "Spin–orbit coupling is left out, which can move the gradients at and beside Sn. In our tests it moved some heavy elements' by next to nothing, and Bi's in Bi₂Se₃ by over half.", "Where the asymmetry is near 1, the signs and Vzz's axis say little."], "values": {"sites": {"Sn1": {"isomer_shift_mm_per_s": 2.35, "quadrupole_splitting_mm_per_s": 1.58, "Vzz_1e21_V_per_m2": -17.2, "asymmetry": 0.83, "Vzz_axis": "along c"}, "Sn2": {"isomer_shift_mm_per_s": 2.35, "quadrupole_splitting_mm_per_s": 1.23, "Vzz_1e21_V_per_m2": -13.8, "asymmetry": 0.68, "Vzz_axis": "along c"}}, "mean_isomer_shift_mm_per_s": 2.35}, "structure": {"cell": {"a": 4.764, "b": 14.11, "c": 4.407}, "sites": [["Ca", "2a", 0, 0, 0], ["Mg", "4i", 0, 0.3273, 0], ["Sn", "2c", 0.5, 0, 0.5], ["Sn", "4j", 0, 0.1702, 0.5]], "relaxed_in": "r²SCAN", "starting_structure": "a calculated one from the Alexandria database"}, "ground_state": {"method": "r²SCAN", "program": "dft", "energy_above_hull_meV_per_atom": 104, "magnetic_order": "none"}, "notes_on_the_results": {"notes": ["By Löwdin's projections, Sn1's valence shell holds 1.59 s and 3.07 p electrons, of which the p orbital along the axis of Vzz holds 1.25 electrons, and the two across it 0.91 each on average; Sn2's valence shell holds 1.66 s and 3.25 p electrons, of which the p orbital along the axis of Vzz holds 1.32 electrons, and the two across it 0.96 each on average. These counts move charge from anions to cations, so they compare only between sites with like neighbours, and to about 0.03 electron. In our tests such counts followed large changes of a gradient, but not always those of about 10%. In a few test crystals an s electron was worth about +3.6 mm/s of shift, and a p electron −0.4."]}, "run_times": {"this_property": ["r²SCAN single point with electric field gradients, 2 runs (6 atoms): 9 s (1,350 k-points) and 13 s (2,496 k-points) on 16 vCPUs (AMD EPYC).", "r²SCAN single point (6 atoms, 576 k-points): 18 s on 4 vCPUs (AMD EPYC).", "Together these used 7.1 vCPU-minutes."]}}